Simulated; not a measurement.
{"formula": "MgCdTe2", "space_group": "Pmn2_1", "property": "doping limits", "method": {"name": "r²SCAN+rVV10 supercells of the charged native defects, at one k-point, corrected for their size, and set against HSE06's band edges", "program": "VASP 6.6.1, with our DFT code for the band edges and the permittivity, and pydefect 0.10.1 for the correction", "known_error": "Where two crystals' limits differed by 0.75 eV or more, the one with the lower value had reached the higher measured carrier density in 26 of 26 p-type pairs, mostly against three oxides, and 36 of 47 n-type ones, and in wide gaps the limits can be too hopeful by 0.7 eV or more."}, "notes": ["The limits are from vacancies of Mg, Cd and Te; interstitial Mg, Cd and Te; the antisites Te on Mg, Te on Cd, Mg on Te and Cd on Te. Net charges are in brackets, with any spin. With its electrons paired, each is taken at its usual charges, or, if it has none, at growing charges of both signs, up to one that is too great for it, and beyond 4 only as far as its ions' full charges lead. Unpaired electrons are tried where one of those states has a level for them. A listed state needn't be the defect's stable one anywhere in the gap, and at a high charge may include carriers that the host traps beside it. The supercell has 48 atoms, and its images lie 10.9 Å apart. There, at one mean-value k-point, away from Γ, VASP relaxed 70 defect structures with PBEsol, and then, with r²SCAN+rVV10, each defect's best at each charge that it held. A relaxation stops, often at its first step in the second functional, once it is predicted to gain under 4 meV more in the first or 8 meV in the second, and that gain is counted. One that runs out of steps may have up to 50 meV left. The size correction (after Kumagai and Oba) uses a static permittivity of 8.4 to 8.8 by axis.", "A limit is the Fermi level at which the first of these native defects costs nothing, and says nothing of whether a dopant dissolves or is shallow.", "The remaining notes are on the crystal's structure and ground state.", "The gap in r²SCAN+rVV10 is typically 20 to 30% too narrow, by our tests.", "With spin–orbit coupling a gap in r²SCAN+rVV10 is usually too narrow, so it needn't be nearer the real one than the gap without."], "caution": "Some of these results are doubtful; see the notes after them.", "values": {"host_band_gap_eV": 2.35, "p_type_limit_above_valence_band_eV": -0.09, "n_type_limit_below_conduction_band_eV": 0.08, "growth_for_these_limits": "the best for each doping"}, "structure": {"cell": {"a": 4.587, "b": 7.908, "c": 7.498}, "sites": [["Mg", "2a", 0, 0.0815, 0], ["Cd", "2a", 0, 0.4142, 0.4996], ["Te", "2a", 0, 0.0777, 0.372], ["Te", "2a", 0, 0.4134, 0.8768]], "relaxed_in": "r²SCAN+rVV10", "starting_structure": "a calculated one from the Alexandria database"}, "ground_state": {"method": "r²SCAN+rVV10", "program": "our DFT code", "energy_above_hull_meV_per_atom": 3, "magnetic_order": "none"}, "notes_on_the_results": {"notes": ["Aligned by the mean electrostatic potential, HSE06's valence-band top lies 0.25 eV below r²SCAN+rVV10's, and its conduction-band bottom 0.11 eV above r²SCAN+rVV10's, whose gap is 2.00 eV with the supercell's settings. These values leave out spin–orbit coupling, which narrows the ground state's gap by 0.22 eV. The chemical potentials are bounded by the crystal's competing phases, calculated in our DFT code with r²SCAN+rVV10 at 0 K. Any lower form of its own formula is ignored. These energies put the crystal 3 meV per atom above its competing phases of other formulas, which is within the functional's error, so it is taken as level with them, which narrows the chemical potentials' range or fixes them.", "p-type limit: −0.09 eV, counted from the valence-band top into the gap, and so inside the band. Only with the Fermi level there would interstitial Mg (2+) cost nothing. By HSE06's edges that is too near the edge to tell whether p-type doping is hindered. This is with chemical potentials, counted from the elements at 0 K, of −1.97 eV for Mg, −0.95 eV for Cd and −0.09 eV for Te, in equilibrium with solid CdTe from the Materials Project, solid MgTe from the Materials Project and solid MgTe₂ from the Materials Project.", "In that growth, with the Fermi level at the valence-band top, the formation energies, in the order in which the donors would pin it, are 0.18 eV for interstitial Mg (2+), 0.37 eV for interstitial Cd (2+), 0.76 eV for Te on Cd (2+), 0.81 eV for Te on Mg (2+), 0.98 eV for the Te vacancy (2+), 2.65 eV for Mg on Te (4+), 3.54 eV for Cd on Te (4+), 2.77 eV for Cd on Te (3+, spin 1/2), 0.99 eV for Te on Cd (+, spin 1/2), 3.08 eV for Mg on Te (3+, spin 1/2), 2.15 eV for Cd on Te (2+), 1.09 eV for Te on Mg (+, spin 1/2), 1.28 eV for interstitial Cd (+, spin 1/2), 3.03 eV for Mg on Te (2+), 1.85 eV for interstitial Mg (+, spin 1/2), 2.93 eV for the Te vacancy (+, spin 1/2), 3.23 eV for Cd on Te (+, spin 1/2) and 4.28 eV for Mg on Te (+, spin 1/2). Where a defect costs more at a greater charge, by these energies it never takes that charge with the Fermi level in the gap. Interstitial Mg (2+) has 6 Te at 2.98 to 3.32 Å, 1 Cd at 3.12 Å and 2 Mg at 3.24 Å.", "n-type limit: 0.08 eV, counted from the conduction-band bottom into the gap. With the Fermi level there, the Mg vacancy (2−) and the Cd vacancy (2−) cost nothing. By HSE06's edges that is too near the edge to tell whether n-type doping is hindered. This is with chemical potentials, counted from the elements at 0 K, of −1.03 eV for Mg, 0.00 eV for Cd and −1.03 eV for Te, in equilibrium with elemental Cd, solid CdTe from the Materials Project and solid MgTe from the Materials Project.", "In that growth, with the Fermi level at the conduction-band bottom, the formation energies, in the order in which the acceptors would pin it, are −0.15 eV for the Mg vacancy (2−), −0.15 eV for the Cd vacancy (2−), 1.19 eV for the Te vacancy (2−), 1.96 eV for the Te vacancy (3−, spin 1/2), 3.78 eV for Cd on Te (4−), 1.89 eV for Cd on Te (2−), 3.09 eV for Cd on Te (3−, spin 1/2), 2.14 eV for interstitial Te (2−), 4.92 eV for Mg on Te (4−), 3.71 eV for Mg on Te (3−, spin 1/2), 1.31 eV for the Mg vacancy (−, spin 1/2), 2.82 eV for Mg on Te (2−), 1.58 eV for the Cd vacancy (−, spin 1/2), 1.58 eV for the Te vacancy (−, spin 1/2), 1.97 eV for Cd on Te (−, spin 1/2), 2.53 eV for interstitial Te (−, spin 1/2) and 3.02 eV for Mg on Te (−, spin 1/2). Where a defect costs more at a greater charge, by these energies it never takes that charge with the Fermi level in the gap. For a lower form of Mg on Te (4−) and a lower form of Cd on Te (4−) there is only a rough estimate from PBEsol, by which each would pin the Fermi level later. Around the Mg vacancy (2−), its 4 nearest Te (at first 2.79 Å away) move about 0.2 Å inwards.", "Te on Mg (4+), Te on Mg (3+), Te on Cd (4+) and Te on Cd (3+) are left out, since each doesn't hold that charge here, and takes electrons from the valence band or from distant atoms. Whether a defect holds a charge was tested only in PBEsol or r²SCAN, so a state that is left out might be held with the Fermi level between r²SCAN's band edge and HSE06's. The p-type limit lies beyond r²SCAN's own band edge, so such a state could pin the Fermi level sooner. A hole or an electron in a wide orbital that is made of a band's own states is taken to move with that band's edge from r²SCAN to HSE06. The formation energies above include that change, which is 0.25 eV for the Cd vacancy (−, spin 1/2).", "Another form of this crystal is 1 meV per atom lower, so this one may be unstable to a distortion that this supercell can't hold."]}, "run_times": {"this_property": ["Our DFT code, r²SCAN single point, 2 runs (8 atoms): 7 s (45 k-points) and 14 s (144 k-points) on 4 vCPUs (AMD EPYC).", "Our DFT code, r²SCAN single point with band energies, 2 runs (8 atoms, 45 k-points): 6 s (bands at 4 k-points) and 11 s (bands at 48 k-points) on 4 vCPUs (AMD EPYC).", "Our DFT code, HSE06 single point with band energies (8 atoms, 45 k-points, bands at 2 k-points): 65 s on 16 vCPUs (AMD EPYC).", "Our DFT code, r²SCAN single point with band energies (8 atoms, 72 k-points, bands at 4 k-points): 13 s on 4 vCPUs (AMD EPYC).", "Our DFT code, r²SCAN DFPT Γ-point phonons, permittivity and Born charges with their ground state (8 atoms, 54 k-points, further k-points of its own for the field's response): 58 s on 16 vCPUs (AMD EPYC).", "pydefect, finite-size charge corrections, 105 runs: 2 to 3 s each on 4 vCPUs, summing to 4.0 min.", "Its runs, timed or not, include those on the perfect crystal, and any on an element, but not those behind its hull of competing phases."]}}